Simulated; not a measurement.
{"formula": "Na5CrBr8", "space_group": "Cmmm", "property": "magnetic ground state among collinear orders", "method": {"name": "r²SCAN+U+rVV10 (U = 1 eV on Cr)", "program": "dft", "known_error": "On oxides and halides with a U in our tests, it told rightly whether a magnet has a net moment or is an antiferromagnet in 158 of 184, missed measured ordered moments by 0.3 μB on average, and gave an order to 10 of 11 that really have none. Its competing phases and elements may have used any of our builds. Put on one zero, their energies agreed within 0.13 meV per atom in nine of ten, but about one magnetic run in fifty ended in another state."}, "notes": ["The moments are spins alone, and a site's is that within a sphere whose radius is about 0.4 of its atom's shortest bond.", "A label such as Br2 counts that element's sites, in the structure's order.", "In our tests on five chlorides and bromides, the gap in r²SCAN with a U was up to 1.5 eV too narrow."], "caution": "Some of these results are doubtful; see the notes after them.", "values": {"magnetic_order": "ferromagnetic", "kind_of_order_is_decided_in_this_method": false, "net_moment_μB_per_formula_unit": 3.0, "magnetisation_T": 0.09, "site_moments_μB": {"Cr": 2.94, "Br2": -0.03, "Br3": -0.03}, "list_of_orders": [{"order": "spins opposed in none of the Cr–Cr pairs at 7.06 Å and all at 8.26 Å", "energy_meV_per_magnetic_atom": 0.0}, {"order": "parallel spins", "energy_meV_per_magnetic_atom": 0}, {"order": "spins opposed in half of the Cr–Cr pairs at 7.06 Å and all at 8.26 Å", "energy_meV_per_magnetic_atom": 0.1}, {"order": "spins opposed in half of the Cr–Cr pairs at 7.06 Å and none at 8.26 Å", "energy_meV_per_magnetic_atom": 0.2}, {"order": "spins opposed in all of the Cr–Cr pairs at 7.06 Å and all at 8.26 Å", "energy_meV_per_magnetic_atom": 0.4}]}, "structure": {"cell": {"a": 8.196, "b": 11.502, "c": 8.264}, "sites": [["Na", "2a", 0, 0, 0], ["Na", "8m", 0.25, 0.25, 0.2424], ["Cr", "2d", 0, 0, 0.5], ["Br", "4i", 0, 0.2552, 0], ["Br", "4j", 0, 0.2218, 0.5], ["Br", "8o", 0.2216, 0, 0.2854]], "relaxed_in": "r²SCAN+U+rVV10 (U = 1 eV on Cr)", "starting_structure": "a calculated one, made by putting other elements into a structure from the Materials Project or the Crystallography Open Database and relaxing it with the learned potential PET-OMat"}, "ground_state": {"method": "r²SCAN+U+rVV10", "program": "dft", "energy_above_hull_meV_per_atom": 21}, "notes_on_the_results": {"notes": ["By their coarse meshes of k-points, the list's energies can be several meV off.", "The magnetic order is undecided, since the lowest states are too close to rank with confidence. One of them has opposed spins and no net moment, and the values are for another. The spins lie 7.1 Å or more apart and hardly couple, so they would be paramagnetic at all but the lowest temperatures.", "This is the lowest state found from seven collinear starts. The list's distances and energies, per Cr, are from rougher runs with fewer k-points, on the structure relaxed from parallel spins. With the full k-points, and relaxed only where that promised a gain, the best other state lies within 0.1 meV per Cr of it. In the rougher runs, an opposed order at +0.1 meV per Cr has a gap in r²SCAN+U+rVV10 that is 0.05 eV wider than parallel spins'. The list leaves out further states, from +0.5 up."]}}